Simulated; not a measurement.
{"material": "amorphous SiO₂/largely crystalline HfO₂ with an oxide layer of Tc", "family": "dipole layers between amorphous silica and largely crystalline hafnia", "design": {"dopant": "Tc", "codopant": null, "share": 50}, "added_cations_1e14_per_cm2": {"Tc": 7.26}, "method": "Learned potentials made this structure. NEP89 quenched the two films, and PET-MAD relaxed them, and then, with every mass set to 25 u, melted the middle of the stack at 5000 K, held it at 3200 K for 4.5 ps, cooled it to 1400 K in 9 ps and then to 100 K, and relaxed it. r²SCAN at 500 eV (PAW, Γ point, dipole correction) then relaxed it for up to 12 steps, towards 0.12 eV/Å. Atoms tagged 0 stayed where the potentials put them, and those tagged 2 moved as one body. The undoped stacks' and crystalline oxides' values were calculated beforehand in the DFT code, with the same PAW files. A threshold shift is the vacuum step of a blank, which is the same stack with a layer of HfO₂, less this stack's. In trials with Tc alone, no chain of bonds joined the silica to the hafnia in 8 of 11 cells. The shift of such a cell is that of two separate faces with the oxide between them, and not of a bonded gate stack.", "check_against_measurements": "This method missed its check: for six elements, differences between mean shifts were 0.32 V off, where 0.25 was allowed and predicting no change gives 0.44. That supports a large change's direction, and not its size. The other quantities are unchecked. No measured shift was compared for Tc.", "limits": "There is no silicon channel, gate metal or fixed charge, and the layer was put at the interface by hand. The potentials have no explicit long-range electrostatics. PET-MAD's energies favour large dipoles more than r²SCAN's do, so it probably exaggerates differences between layers. The slab's free faces can set its gap. The melt's height is fixed by an assumed volume for each oxide, which the added thickness mostly repeats.", "note": "This is one small glass. Its step scatters from glass to glass by 0.6 to 1.2 V, depending on the layer, so only the mean of many is a prediction. A state's shares are as the DFT code divides it among the atoms, and another division would give other shares.", "zero_of_the_shifts": "The blank only adds HfO₂ to HfO₂, which should shift nothing, yet its vacuum step lies 0.26 ± 0.05 V from that of the stack with no layer, for an unknown cause. So the zero of these shifts is unsure by about that much, and those from the blank were mostly more negative than the measured ones.", "r2SCAN": {"vacuum_step_hafnia_less_silica_eV": -1.536, "slab_gap_eV": 1.107, "highest_filled_state_shares": {"O": 0.96, "Si": 0.0, "Hf": 0.04, "Tc": 0.0}, "lowest_empty_state_shares": {"O": 0.47, "Si": 0.0, "Hf": 0.03, "Tc": 0.5}, "threshold_shift_V": 0.52, "largest_force_left_eV_per_angstrom": 0.113, "dopants": {"Tc": {"effective_coordination_number": 4.11, "oxygen_bond_angstrom": 1.737, "share_of_its_oxygens_on_Si": 0.0, "share_of_its_oxygens_on_Hf": 0.66}}, "Si_O_Si_bridges": 48, "oxygens_on_one_Si": 0, "O_O_bonds": 0}, "structure_from_the_learned_potentials": {"cell_angstrom": [10.5, 10.5, 33.0], "elements": "O Si O O O Si Si Si Si O O Si O O O O Si O O O O O O Si O Si O O O O O Si O O O O Si O O Si O O Si O Si Si O O O Si Si Si Si O Si Si O Si O O O Si Si O O O O O O O O O O Hf O O O Hf Hf Hf O O O Hf O O O O Hf Hf Hf Hf O Hf Hf O O O O O Hf Hf O O O Hf Hf Hf O O O O O O O Hf O O O O O O O Hf O O Hf Hf Hf O O Hf O O O O Hf O O O O O O Hf O Tc O O O O O O O O O O O Tc O O Tc O Tc O O O O O O O O O O O O Tc Tc Tc Tc O", "tags": "100111011111110000011000110101110111101010111000010100011101000001110001222211122121211111112122112221212221222211121112211212122111221122112212111111111111111111111111111111111111", "positions_angstrom": [[4.916, 10.263, 12.131], [4.524, 10.298, 6.15], [1.972, 4.996, 6.696], [3.262, 10.466, 10.157], [2.166, 4.981, 11.038], [3.984, 2.785, 12.38], [3.104, 3.962, 7.266], [10.131, 6.502, 12.538], [5.853, 9.133, 11.444], [0.897, 8.656, 10.516], [8.651, 6.208, 13.133], [0.733, 9.122, 12.072], [3.058, 1.481, 12.426], [7.167, 2.849, 10.643], [4.598, 0.019, 7.788], [3.506, 0.895, 5.487], [0.924, 6.164, 7.161], [7.426, 4.479, 6.543], [9.435, 8.549, 8.86], [0.717, 5.388, 13.073], [7.444, 9.29, 11.673], [1.912, 10.171, 7.092], [0.801, 6.593, 8.73], [9.848, 1.529, 6.494], [0.276, 7.901, 13.025], [7.448, 5.279, 12.584], [3.828, 8.836, 5.926], [7.881, 1.191, 12.458], [4.62, 3.964, 6.599], [3.106, 3.87, 13.23], [5.937, 5.563, 13.123], [10.48, 7.581, 9.718], [3.237, 8.404, 8.445], [5.521, 2.503, 12.819], [3.304, 6.38, 12.995], [4.6, 5.802, 10.786], [3.35, 0.046, 11.791], [7.57, 10.186, 7.743], [7.806, 3.757, 13.01], [2.565, 8.672, 6.97], [10.009, 10.189, 12.206], [9.697, 3.078, 6.901], [7.049, 2.543, 12.251], [5.4, 7.828, 12.217], [4.784, 6.377, 12.306], [2.15, 1.126, 6.37], [9.974, 0.565, 7.807], [9.91, 5.659, 6.777], [6.497, 2.114, 7.13], [3.566, 4.657, 10.28], [7.138, 0.727, 6.56], [8.538, 0.0, 11.61], [8.919, 4.444, 7.249], [8.658, 4.427, 8.868], [4.135, 9.626, 9.073], [7.332, 4.236, 9.81], [5.455, 9.079, 9.861], [2.261, 5.153, 12.658], [6.092, 4.233, 8.745], [2.207, 9.627, 12.475], [2.488, 2.455, 7.266], [8.942, 10.105, 8.626], [6.124, 3.7, 7.202], [1.508, 7.546, 6.487], [8.492, 1.073, 5.715], [7.369, 5.39, 10.946], [8.724, 0.337, 10.043], [9.908, 6.623, 10.91], [3.309, 4.565, 8.731], [6.03, 0.002, 5.614], [0.724, 1.404, 5.637], [4.102, 3.236, 10.824], [3.621, 2.658, 25.695], [5.371, 3.775, 25.976], [0.124, 5.185, 25.495], [5.364, 5.146, 27.445], [10.37, 6.719, 16.093], [7.317, 7.453, 23.6], [0.2, 1.563, 23.755], [7.124, 1.192, 27.086], [7.122, 10.435, 25.504], [4.801, 0.789, 22.816], [1.87, 10.395, 27.458], [2.75, 8.801, 19.54], [7.119, 7.909, 25.687], [5.814, 8.953, 23.801], [1.781, 8.914, 23.942], [9.605, 4.481, 21.582], [3.381, 2.627, 23.082], [0.069, 8.364, 23.038], [0.031, 5.07, 23.369], [3.082, 9.939, 22.752], [3.61, 5.186, 25.495], [7.619, 0.641, 19.049], [8.875, 3.773, 25.979], [8.868, 5.148, 27.446], [1.564, 3.568, 23.796], [8.299, 1.386, 22.835], [8.877, 10.396, 27.456], [5.372, 10.396, 27.459], [5.369, 9.026, 25.986], [4.519, 1.006, 20.495], [3.618, 10.434, 25.502], [1.409, 0.331, 16.552], [0.124, 2.658, 25.697], [3.615, 6.437, 27.08], [1.872, 3.776, 25.983], [6.739, 10.477, 22.824], [0.123, 10.436, 25.498], [0.118, 7.91, 25.69], [5.375, 2.338, 27.506], [1.864, 7.589, 27.51], [4.386, 2.9, 21.245], [8.752, 9.039, 23.91], [3.614, 7.685, 22.786], [3.623, 1.189, 27.086], [9.47, 7.837, 18.531], [9.338, 3.411, 23.828], [7.19, 3.634, 22.184], [1.874, 2.338, 27.513], [5.369, 7.586, 27.508], [3.525, 0.276, 18.724], [7.395, 8.636, 21.784], [7.116, 6.439, 27.075], [7.82, 6.509, 20.168], [7.114, 5.184, 25.491], [5.424, 4.593, 21.958], [8.87, 9.026, 25.982], [0.124, 1.187, 27.086], [9.218, 6.603, 23.465], [6.274, 4.504, 19.887], [0.555, 0.374, 20.714], [7.126, 2.66, 25.692], [8.865, 7.588, 27.507], [2.606, 1.088, 21.38], [6.152, 10.47, 17.541], [1.867, 9.026, 25.983], [3.617, 7.909, 25.696], [1.797, 7.67, 17.871], [7.248, 9.02, 19.187], [1.868, 5.146, 27.457], [8.873, 2.339, 27.513], [1.254, 9.949, 19.03], [0.117, 6.44, 27.08], [5.029, 3.563, 23.748], [8.732, 2.931, 21.808], [4.136, 9.507, 20.923], [2.141, 1.107, 23.782], [9.199, 10.444, 20.006], [7.954, 2.32, 17.701], [10.465, 10.383, 22.637], [9.86, 8.051, 21.112], [4.508, 9.112, 15.791], [9.94, 2.098, 15.629], [5.946, 4.284, 17.105], [6.185, 6.112, 22.894], [2.98, 2.353, 17.2], [2.065, 1.107, 17.877], [3.23, 4.811, 22.419], [4.551, 6.188, 20.851], [5.348, 3.81, 18.593], [0.919, 1.891, 18.941], [8.546, 1.432, 16.29], [1.246, 6.516, 22.696], [6.511, 0.526, 20.819], [8.839, 10.429, 17.118], [5.53, 2.041, 18.895], [6.686, 7.804, 16.71], [3.786, 4.398, 18.738], [0.288, 5.376, 18.437], [8.384, 2.383, 20.217], [4.468, 8.192, 18.405], [0.075, 2.165, 21.777], [7.344, 1.287, 15.125], [2.203, 6.866, 20.297], [8.324, 8.09, 20.225], [3.048, 6.453, 21.768], [0.232, 6.894, 17.722], [5.481, 8.89, 17.136], [1.678, 9.163, 21.392]]}, "structure_after_r2SCAN": {"cell_angstrom": [10.5, 10.5, 33.0], "elements": "O Si O O O Si Si Si Si O O Si O O O O Si O O O O O O Si O Si O O O O O Si O O O O Si O O Si O O Si O Si Si O O O Si Si Si Si O Si Si O Si O O O Si Si O O O O O O O O O O Hf O O O Hf Hf Hf O O O Hf O O O O Hf Hf Hf Hf O Hf Hf O O O O O Hf Hf O O O Hf Hf Hf O O O O O O O Hf O O O O O O O Hf O O Hf Hf Hf O O Hf O O O O Hf O O O O O O Hf O Tc O O O O O O O O O O O Tc O O Tc O Tc O O O O O O O O O O O O Tc Tc Tc Tc O", "tags": "100111011111110000011000110101110111101010111000010100011101000001110001222211122121211111112122112221212221222211121112211212122111221122112212111111111111111111111111111111111111", "positions_angstrom": [[4.89, 10.321, 12.119], [4.524, 10.298, 6.15], [1.972, 4.996, 6.696], [3.247, 10.486, 10.13], [2.172, 4.998, 11.042], [3.996, 2.831, 12.376], [3.104, 3.962, 7.266], [10.128, 6.516, 12.528], [5.831, 9.177, 11.46], [0.903, 8.658, 10.514], [8.642, 6.233, 13.117], [0.731, 9.142, 12.06], [3.032, 1.553, 12.341], [7.168, 2.857, 10.65], [4.598, 0.019, 7.788], [3.506, 0.895, 5.487], [0.924, 6.164, 7.161], [7.426, 4.479, 6.543], [9.435, 8.549, 8.86], [0.71, 5.402, 13.074], [7.42, 9.332, 11.692], [1.912, 10.171, 7.092], [0.801, 6.593, 8.73], [9.848, 1.529, 6.494], [0.283, 7.913, 13.012], [7.434, 5.306, 12.561], [3.828, 8.836, 5.926], [7.9, 1.221, 12.482], [4.62, 3.964, 6.599], [3.106, 3.895, 13.243], [5.916, 5.594, 13.078], [10.483, 7.587, 9.712], [3.237, 8.404, 8.445], [5.518, 2.5, 12.832], [3.292, 6.406, 12.989], [4.566, 5.924, 10.745], [3.328, 0.099, 11.756], [7.57, 10.186, 7.743], [7.783, 3.789, 13.01], [2.565, 8.672, 6.97], [9.999, 10.195, 12.199], [9.697, 3.078, 6.901], [7.044, 2.56, 12.256], [5.371, 7.892, 12.266], [4.764, 6.436, 12.285], [2.15, 1.126, 6.37], [9.974, 0.565, 7.807], [9.91, 5.659, 6.777], [6.497, 2.114, 7.13], [3.577, 4.725, 10.27], [7.138, 0.727, 6.56], [8.53, 0.023, 11.612], [8.919, 4.444, 7.249], [8.658, 4.427, 8.868], [4.135, 9.626, 9.073], [7.332, 4.237, 9.802], [5.442, 9.085, 9.88], [2.258, 5.171, 12.659], [6.092, 4.233, 8.745], [2.193, 9.682, 12.462], [2.488, 2.455, 7.266], [8.942, 10.105, 8.626], [6.124, 3.7, 7.202], [1.508, 7.546, 6.487], [8.492, 1.073, 5.715], [7.363, 5.403, 10.927], [8.712, 0.339, 10.043], [9.911, 6.632, 10.906], [3.309, 4.565, 8.731], [6.03, 0.002, 5.614], [0.724, 1.404, 5.637], [4.179, 3.347, 10.852], [3.354, 2.899, 25.884], [5.104, 4.016, 26.165], [-0.143, 5.426, 25.683], [5.097, 5.387, 27.634], [9.982, 7.264, 16.153], [7.024, 7.691, 23.81], [-0.062, 1.789, 23.974], [6.856, 1.433, 27.275], [6.854, 10.676, 25.693], [4.44, 1.048, 22.951], [1.602, 10.637, 27.647], [2.364, 9.089, 19.65], [6.851, 8.15, 25.876], [5.555, 9.233, 23.982], [1.493, 9.169, 24.116], [9.407, 4.713, 21.734], [3.106, 2.884, 23.283], [-0.214, 8.586, 23.22], [-0.242, 5.308, 23.539], [2.734, 10.204, 22.87], [3.342, 5.427, 25.684], [7.313, 0.894, 19.224], [8.607, 4.015, 26.168], [8.6, 5.389, 27.635], [1.296, 3.808, 23.976], [7.841, 1.655, 22.92], [8.609, 10.637, 27.645], [5.104, 10.638, 27.648], [5.101, 9.268, 26.175], [4.088, 1.355, 20.565], [3.351, 10.675, 25.691], [0.925, 0.692, 16.729], [-0.144, 2.9, 25.886], [3.347, 6.678, 27.269], [1.604, 4.017, 26.172], [6.337, 10.765, 22.91], [-0.145, 10.677, 25.687], [-0.15, 8.151, 25.879], [5.108, 2.58, 27.694], [1.596, 7.83, 27.698], [4.047, 3.211, 21.446], [8.49, 9.217, 24.092], [3.313, 8.022, 22.903], [3.355, 1.43, 27.275], [9.193, 8.108, 18.724], [9.082, 3.609, 23.999], [7.005, 4.09, 22.434], [1.606, 2.579, 27.702], [5.102, 7.827, 27.697], [3.066, 0.638, 18.828], [7.038, 8.909, 21.925], [6.849, 6.68, 27.264], [7.502, 6.797, 20.312], [6.846, 5.426, 25.679], [5.164, 4.864, 22.179], [8.602, 9.268, 26.171], [-0.144, 1.428, 27.275], [8.901, 6.782, 23.647], [5.987, 4.765, 20.133], [0.174, 0.619, 20.912], [6.858, 2.901, 25.881], [8.597, 7.83, 27.696], [2.228, 1.389, 21.529], [5.78, 10.844, 17.78], [1.6, 9.268, 26.172], [3.349, 8.15, 25.885], [1.47, 7.929, 18.007], [6.954, 9.262, 19.284], [1.6, 5.388, 27.645], [8.605, 2.58, 27.702], [0.844, 10.216, 19.197], [-0.15, 6.682, 27.268], [4.792, 3.776, 23.926], [8.434, 3.218, 21.987], [3.757, 9.844, 20.997], [1.864, 1.346, 23.957], [8.803, 10.624, 20.263], [7.507, 2.604, 17.908], [10.145, 10.625, 22.863], [9.502, 8.284, 21.317], [3.919, 9.852, 15.968], [9.567, 2.571, 15.916], [5.778, 4.711, 17.327], [5.756, 6.443, 23.136], [2.351, 2.804, 17.48], [1.545, 1.457, 18.074], [2.981, 5.144, 22.7], [4.264, 6.449, 21.013], [5.055, 4.239, 18.756], [0.366, 2.129, 19.197], [8.198, 1.792, 16.491], [0.967, 6.763, 22.876], [6.08, 0.818, 20.874], [8.527, 10.795, 17.336], [4.976, 2.475, 18.958], [6.1, 8.334, 16.535], [3.534, 4.934, 18.834], [-0.106, 5.624, 18.286], [8.019, 2.662, 20.417], [4.077, 8.583, 18.468], [-0.302, 2.38, 22.0], [7.09, 1.597, 15.246], [1.888, 7.163, 20.49], [7.978, 8.382, 20.411], [2.784, 6.729, 21.927], [-0.117, 7.219, 17.775], [4.977, 9.392, 17.182], [1.314, 9.432, 21.548]]}, "run_times": ["melt and quench of 2 cells with the learned potential PET-MAD, 64 runs (180 atoms): 2,883 to 8,793 s each on 4 vCPUs (AMD EPYC, Intel Xeon).", "r²SCAN relaxation, 114 runs (180 atoms): 167 to 1,161 s each on 16 vCPUs (AMD EPYC, Intel Xeon).", "HSE06 single point, 4 runs (180 atoms): 916 to 1,909 s each on 16 vCPUs (AMD EPYC, Intel Xeon).", "r²SCAN relaxation (180 atoms): 895 s on 16 vCPUs (AMD EPYC)."]}